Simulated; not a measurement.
{"formula": "CaLaGa3OS6", "space_group": "P2_1", "property": "dielectric response", "method": {"name": "r²SCAN perturbation theory, at 0 K", "program": "dft", "known_error": "In our tests against measurements, in r²SCAN, electronic permittivities of main-group and closed-shell compounds were typically 4% too high (65 crystals), and static ones under 20 were 4% off (85, mostly measured at room temperature)."}, "notes": ["The indices and the reflectance, at normal incidence, hold well below the gap and above the vibrations, and the polarisability is by Clausius and Mossotti's relation. A single permittivity is a mean over directions, and the single index and the reflectance follow from the mean electronic permittivity. The principal indices are listed lowest first, and the birefringence is their spread.", "Tensors have x along a and y in the plane of a and b, and a Born tensor is that of the atom at its site's listed position, with a row for each direction of the field. An element's sites are numbered in the structure's order.", "The listed frequencies are harmonic, at Γ and transverse, with each degenerate set given once. Stability away from Γ wasn't calculated.", "The static permittivity is for a cell that keeps its shape, so it leaves out any part from a piezoelectric strain.", "The remaining notes are on the crystal's structure and ground state.", "The gap in r²SCAN is typically 20 to 30% too narrow, by our tests."], "caution": "Some of these results are doubtful; see the notes after them.", "structure": {"cell": {"a": 6.058, "b": 9.33, "c": 9.325, "beta": 90.11}, "sites": [["Ca", "2a", 0.0118, 0, 0.4059], ["La", "2a", 0.013, 0.3044, 0.1005], ["Ga", "2a", 0.4295, 0.0275, 0.1234], ["Ga", "2a", 0.4307, 0.2808, 0.3765], ["Ga", "2a", 0.5003, 0.1554, 0.7441], ["O", "2a", 0.2842, 0.1606, 0.2422], ["S", "2a", 0.2065, 0.7867, 0.6165], ["S", "2a", 0.2071, 0.5174, 0.8854], ["S", "2a", 0.2493, 0.2193, 0.5791], ["S", "2a", 0.2504, 0.488, 0.3196], ["S", "2a", 0.2541, 0.0852, 0.9141], ["S", "2a", 0.2521, 0.8232, 0.1857]], "relaxed_in": "r²SCAN", "starting_structure": "a calculated one from the Materials Project"}, "values": {"static_permittivity": 10.9, "electronic_permittivity": 5.08, "ionic_permittivity": 5.85, "refractive_index": 2.25, "principal_refractive_indices": [2.226, 2.229, 2.305], "birefringence": 0.079, "reflectance_below_the_gap": 0.148, "electronic_polarisability_Å3_per_formula_unit": 36.3, "static_permittivity_tensor": [[10.6, 0, -0.3], [0, 11.1, 0], [-0.3, 0, 11.1]], "electronic_permittivity_tensor": [[5.31, 0, 0], [0, 4.97, 0], [0, 0, 4.96]], "born_charges_e": [{"site": "Ca", "mean": 2.59, "tensor": [[2.32, 0.14, -0.07], [0.03, 2.64, -0.05], [0.02, -0.12, 2.8]]}, {"site": "La", "mean": 4.02, "tensor": [[3.85, -0.19, 0.25], [-0.09, 4.23, -0.16], [0.13, -0.04, 3.99]]}, {"site": "Ga1", "mean": 2.62, "tensor": [[3.06, 0, 0.11], [0.06, 2.54, -0.12], [-0.04, -0.13, 2.25]]}, {"site": "Ga2", "mean": 2.67, "tensor": [[3.01, -0.1, 0.03], [-0.05, 2.35, -0.21], [-0.18, -0.21, 2.64]]}, {"site": "Ga3", "mean": 2.73, "tensor": [[2.62, 0.06, -0.16], [-0.02, 2.79, -0.03], [0.13, 0.02, 2.79]]}, {"site": "O", "mean": -2.65, "tensor": [[-2.57, 0.33, -0.39], [0.33, -2.71, -0.69], [-0.25, -0.71, -2.67]]}, {"site": "S1", "mean": -2.03, "tensor": [[-2.53, -0.06, 0.37], [-0.05, -1.55, 0.08], [0.32, 0.07, -2.02]]}, {"site": "S2", "mean": -2.06, "tensor": [[-2.55, 0.14, 0.12], [0.18, -2.05, 0.29], [0.04, 0.31, -1.57]]}, {"site": "S3", "mean": -1.9, "tensor": [[-1.67, 0.11, -0.18], [0.09, -1.62, 0.41], [-0.15, 0.36, -2.4]]}, {"site": "S4", "mean": -1.98, "tensor": [[-1.82, -0.3, -0.06], [-0.32, -2.39, 0.15], [-0.04, 0.23, -1.74]]}, {"site": "S5", "mean": -2.04, "tensor": [[-1.93, -0.18, 0.29], [-0.16, -1.93, 0.24], [0.3, 0.15, -2.26]]}, {"site": "S6", "mean": -1.96, "tensor": [[-1.79, 0.17, -0.32], [0.15, -2.29, 0.35], [-0.29, 0.4, -1.81]]}], "infrared_active_frequencies_cm-1": [64, 65, 73, 80, 88, 91, 94, 97, 97, 105, 106, 106, 114, 123, 125, 126, 131, 135, 136, 140, 141, 144, 147, 151, 151, 155, 161, 167, 172, 172, 175, 177, 182, 189, 190, 195, 197, 199, 203, 219, 220, 239, 258, 285, 285, 300, 307, 312, 313, 316, 321, 335, 344, 360, 360, 368, 369, 384, 392, 392, 395, 399, 407, 416, 419, 424, 429, 636, 637], "permittivity_that_each_adds": [0.06, 0.11, 0.0, 0.0, 0.01, 0.08, 0.07, 0.02, 0.05, 0.02, 0.02, 0.01, 0.01, 0.05, 0.0, 0.03, 0.02, 0.22, 0.02, 0.14, 0.01, 0.03, 0.04, 0.52, 0.0, 0.0, 0.01, 0.0, 0.21, 0.0, 0.24, 0.78, 0.42, 0.22, 0.03, 0.0, 0.01, 0.14, 0.07, 0.37, 0.36, 0.0, 0.02, 0.13, 0.13, 0.01, 0.0, 0.03, 0.04, 0.01, 0.01, 0.01, 0.08, 0.15, 0.12, 0.04, 0.02, 0.0, 0.19, 0.03, 0.11, 0.0, 0.0, 0.0, 0.19, 0.0, 0.01, 0.05, 0.05], "other_optical_frequencies_cm-1": [], "highest_polar_longitudinal_frequency_cm-1": 648}, "ground_state": {"method": "r²SCAN", "program": "dft", "energy_above_hull_meV_per_atom": 0, "magnetic_order": "none"}, "notes_on_the_results": {"notes": ["The k-mesh may be coarse for the vibrations. It wasn't refined further, since a small error in their forces would change the static permittivity by under 4%.", "Of the 5.85 that the ions add to the mean permittivity, 0.78 comes from the vibration at 177 cm⁻¹ (kinetic energy 59% S and 25% Ca) and 0.52 from that at 151 cm⁻¹ (36% Ca, 26% S, 23% Ga and 14% La). The lowest vibration that adds 0.1 or more is at 65 cm⁻¹ (46% Ga, 25% S, 12% O and 10% La), and adds 0.11. The polar vibrations' mean frequency, weighted by what each adds and taken over inverse squares, is 169 cm⁻¹. That leaves out those under 65 cm⁻¹, which together add only 0.06.", "The lowest optical vibration's kinetic energy is 42% Ga, 24% S, 15% La and 11% O, and the highest one's 90% O."]}, "run_times": {"this_property": ["r²SCAN DFPT Γ-point phonons, permittivity and Born charges with their ground state (24 atoms, 16 k-points, further k-points of its own for the field's response): 2.4 min on 16 vCPUs (Intel Xeon)."]}}